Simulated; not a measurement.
{"series": "A free film of monoclinic (P2₁/c) Hf0.5Zr0.5O2 with (-111) faces, 6 layers of cations thick, at its crystal's own lattice, with both faces ended alike, doped with 1 × (1 Sr for Hf and 1 O vacancy) in the cell", "what_changes": "the ending", "about": "These values are gathered from the members' own records, and the series may have further members that aren't given here. A pair of members is compared in the methods that have both. The methods disagree on it if two put it in opposite orders, each by more than any stated margin, and it's otherwise too close to tell if one is within that margin. Signs are counted likewise. A percentage is null where the mean size is within the margin. Agreement between methods doesn't show that they're right.", "quantities": [{"quantity": "the segregation energy from the middle to the top layer, in eV for each atom of the first-named dopant", "methods_and_checks": ["Single points, in VASP unless another code is named, on r²SCAN+rVV10 structures that the learned potential PET-MAD searched, at 0 K with static nuclei. One-shot HSE06 is HSE06's energy and levels on r²SCAN+rVV10's orbitals, without self-consistency. Each member is in the lowest form that was found to keep its phase and its dopants' depth, and their sites in those needn't be alike. r²SCAN+rVV10's segregation energies, against 4 estimated from annealed surfaces (Y in ZrO2 and Al2O3, Ca in MgO and Mg in Al2O3): 143% off on average (our mark is 50%), and 3 are too large in size; 4 of 4 have the right sign. This missed our marks. Their trends across dopants, and the solution energies, are unchecked. A search with twice the effort, from another seed, found a lower form, by over 0.05 eV a cell, in 3 of 35 of the dopants' depths that keep their phase. The largest gain was 1.05 eV a cell, or 70% of their mean solution energy."], "members": [{"member": "bare", "note": "Its record lists doubts. With the dopants in the second layer, the O vacancy has ended at or partly at the top face, so the values there include its own segregation.", "r²SCAN+rVV10": -2.581, "r²SCAN": -2.503, "PBEsol": -2.426, "LDA": -2.542, "one-shot HSE06": -2.491}, {"member": "2 × (H2O taken up) on each face", "r²SCAN+rVV10": -2.23, "r²SCAN": -2.147, "PBEsol": -1.963, "LDA": -2.099, "one-shot HSE06": -2.072}], "agreement": {"margin": 0.03, "all methods": {"on_each_member's_sign": {"agree": 2, "disagree": 0}, "on_each_pair's_order": {"agree": 1, "disagree": 0}}, "r²SCAN against r²SCAN+rVV10": {"on_each_member's_sign": {"agree": 2, "disagree": 0}, "on_each_pair's_order": {"agree": 1, "disagree": 0}, "mean_difference": 0.0805, "mean_absolute_difference_as_percent_of_the_mean_size": 3.3, "mean_absolute_difference_in_changes_between_members_as_percent_of_their_mean_size": 1.4}, "PBEsol against r²SCAN+rVV10": {"on_each_member's_sign": {"agree": 2, "disagree": 0}, "on_each_pair's_order": {"agree": 1, "disagree": 0}, "mean_difference": 0.211, "mean_absolute_difference_as_percent_of_the_mean_size": 8.8, "mean_absolute_difference_in_changes_between_members_as_percent_of_their_mean_size": 31.9}, "LDA against r²SCAN+rVV10": {"on_each_member's_sign": {"agree": 2, "disagree": 0}, "on_each_pair's_order": {"agree": 1, "disagree": 0}, "mean_difference": 0.085, "mean_absolute_difference_as_percent_of_the_mean_size": 3.5, "mean_absolute_difference_in_changes_between_members_as_percent_of_their_mean_size": 26.2}, "one-shot HSE06 against r²SCAN+rVV10": {"on_each_member's_sign": {"agree": 2, "disagree": 0}, "on_each_pair's_order": {"agree": 1, "disagree": 0}, "mean_difference": 0.124, "mean_absolute_difference_as_percent_of_the_mean_size": 5.2, "mean_absolute_difference_in_changes_between_members_as_percent_of_their_mean_size": 19.4}}}, {"quantity": "the segregation energy from the middle to the second layer, in eV for each atom of the first-named dopant", "methods_and_checks": ["Single points, in VASP unless another code is named, on r²SCAN+rVV10 structures that the learned potential PET-MAD searched, at 0 K with static nuclei. One-shot HSE06 is HSE06's energy and levels on r²SCAN+rVV10's orbitals, without self-consistency. Each member is in the lowest form that was found to keep its phase and its dopants' depth, and their sites in those needn't be alike. r²SCAN+rVV10's segregation energies, against 4 estimated from annealed surfaces (Y in ZrO2 and Al2O3, Ca in MgO and Mg in Al2O3): 143% off on average (our mark is 50%), and 3 are too large in size; 4 of 4 have the right sign. This missed our marks. Their trends across dopants, and the solution energies, are unchecked. A search with twice the effort, from another seed, found a lower form, by over 0.05 eV a cell, in 3 of 35 of the dopants' depths that keep their phase. The largest gain was 1.05 eV a cell, or 70% of their mean solution energy."], "members": [{"member": "bare", "note": "Its record lists doubts. With the dopants in the second layer, the O vacancy has ended at or partly at the top face, so the values there include its own segregation.", "r²SCAN+rVV10": -0.794, "r²SCAN": -0.71, "PBEsol": -0.75, "LDA": -0.926, "one-shot HSE06": -0.688}, {"member": "2 × (H2O taken up) on each face", "r²SCAN+rVV10": -0.188, "r²SCAN": -0.146, "PBEsol": -0.214, "LDA": -0.303, "one-shot HSE06": -0.173}], "agreement": {"margin": 0.03, "all methods": {"on_each_member's_sign": {"agree": 2, "disagree": 0}, "on_each_pair's_order": {"agree": 1, "disagree": 0}}, "r²SCAN against r²SCAN+rVV10": {"on_each_member's_sign": {"agree": 2, "disagree": 0}, "on_each_pair's_order": {"agree": 1, "disagree": 0}, "mean_difference": 0.063, "mean_absolute_difference_as_percent_of_the_mean_size": 12.8, "mean_absolute_difference_in_changes_between_members_as_percent_of_their_mean_size": 6.9}, "PBEsol against r²SCAN+rVV10": {"on_each_member's_sign": {"agree": 2, "disagree": 0}, "on_each_pair's_order": {"agree": 1, "disagree": 0}, "mean_difference": 0.009, "mean_absolute_difference_as_percent_of_the_mean_size": 7.1, "mean_absolute_difference_in_changes_between_members_as_percent_of_their_mean_size": 11.6}, "LDA against r²SCAN+rVV10": {"on_each_member's_sign": {"agree": 2, "disagree": 0}, "on_each_pair's_order": {"agree": 1, "disagree": 0}, "mean_difference": -0.123, "mean_absolute_difference_as_percent_of_the_mean_size": 25.2, "mean_absolute_difference_in_changes_between_members_as_percent_of_their_mean_size": 2.8}, "one-shot HSE06 against r²SCAN+rVV10": {"on_each_member's_sign": {"agree": 2, "disagree": 0}, "on_each_pair's_order": {"agree": 1, "disagree": 0}, "mean_difference": 0.0605, "mean_absolute_difference_as_percent_of_the_mean_size": 12.3, "mean_absolute_difference_in_changes_between_members_as_percent_of_their_mean_size": 15.0}}}, {"quantity": "the segregation energy from the second to the top layer, in eV for each atom of the first-named dopant", "methods_and_checks": ["Single points, in VASP unless another code is named, on r²SCAN+rVV10 structures that the learned potential PET-MAD searched, at 0 K with static nuclei. One-shot HSE06 is HSE06's energy and levels on r²SCAN+rVV10's orbitals, without self-consistency. Each member is in the lowest form that was found to keep its phase and its dopants' depth, and their sites in those needn't be alike. r²SCAN+rVV10's segregation energies, against 4 estimated from annealed surfaces (Y in ZrO2 and Al2O3, Ca in MgO and Mg in Al2O3): 143% off on average (our mark is 50%), and 3 are too large in size; 4 of 4 have the right sign. This missed our marks. Their trends across dopants, and the solution energies, are unchecked. A search with twice the effort, from another seed, found a lower form, by over 0.05 eV a cell, in 3 of 35 of the dopants' depths that keep their phase. The largest gain was 1.05 eV a cell, or 70% of their mean solution energy."], "members": [{"member": "bare", "note": "Its record lists doubts. With the dopants in the second layer, the O vacancy has ended at or partly at the top face, so the values there include its own segregation.", "r²SCAN+rVV10": -1.786, "r²SCAN": -1.792, "PBEsol": -1.675, "LDA": -1.616, "one-shot HSE06": -1.803}, {"member": "2 × (H2O taken up) on each face", "r²SCAN+rVV10": -2.043, "r²SCAN": -2.001, "PBEsol": -1.75, "LDA": -1.796, "one-shot HSE06": -1.9}], "agreement": {"margin": 0.03, "all methods": {"on_each_member's_sign": {"agree": 2, "disagree": 0}, "on_each_pair's_order": {"agree": 1, "disagree": 0}}, "r²SCAN against r²SCAN+rVV10": {"on_each_member's_sign": {"agree": 2, "disagree": 0}, "on_each_pair's_order": {"agree": 1, "disagree": 0}, "mean_difference": 0.018, "mean_absolute_difference_as_percent_of_the_mean_size": 1.3, "mean_absolute_difference_in_changes_between_members_as_percent_of_their_mean_size": 18.7}, "PBEsol against r²SCAN+rVV10": {"on_each_member's_sign": {"agree": 2, "disagree": 0}, "on_each_pair's_order": {"agree": 1, "disagree": 0}, "mean_difference": 0.202, "mean_absolute_difference_as_percent_of_the_mean_size": 10.6, "mean_absolute_difference_in_changes_between_members_as_percent_of_their_mean_size": 70.8}, "LDA against r²SCAN+rVV10": {"on_each_member's_sign": {"agree": 2, "disagree": 0}, "on_each_pair's_order": {"agree": 1, "disagree": 0}, "mean_difference": 0.209, "mean_absolute_difference_as_percent_of_the_mean_size": 10.9, "mean_absolute_difference_in_changes_between_members_as_percent_of_their_mean_size": 30.0}, "one-shot HSE06 against r²SCAN+rVV10": {"on_each_member's_sign": {"agree": 2, "disagree": 0}, "on_each_pair's_order": {"agree": 1, "disagree": 0}, "mean_difference": 0.063, "mean_absolute_difference_as_percent_of_the_mean_size": 4.2, "mean_absolute_difference_in_changes_between_members_as_percent_of_their_mean_size": 62.3}}}, {"quantity": "the solution energy in the middle, against the dopants' and the host's own compounds, in eV for each atom of the first-named dopant", "methods_and_checks": ["Single points, in VASP unless another code is named, on r²SCAN+rVV10 structures that the learned potential PET-MAD searched, at 0 K with static nuclei. One-shot HSE06 is HSE06's energy and levels on r²SCAN+rVV10's orbitals, without self-consistency. Each member is in the lowest form that was found to keep its phase and its dopants' depth, and their sites in those needn't be alike. r²SCAN+rVV10's segregation energies, against 4 estimated from annealed surfaces (Y in ZrO2 and Al2O3, Ca in MgO and Mg in Al2O3): 143% off on average (our mark is 50%), and 3 are too large in size; 4 of 4 have the right sign. This missed our marks. Their trends across dopants, and the solution energies, are unchecked. A search with twice the effort, from another seed, found a lower form, by over 0.05 eV a cell, in 3 of 35 of the dopants' depths that keep their phase. The largest gain was 1.05 eV a cell, or 70% of their mean solution energy."], "members": [{"member": "bare", "note": "Its record lists doubts. With the dopants in the second layer, the O vacancy has ended at or partly at the top face, so the values there include its own segregation.", "r²SCAN+rVV10": 1.673, "r²SCAN": 1.611, "PBEsol": 1.527, "LDA": 1.577, "one-shot HSE06": 1.555}, {"member": "2 × (H2O taken up) on each face", "r²SCAN+rVV10": 1.658, "r²SCAN": 1.604, "PBEsol": 1.49, "LDA": 1.521, "one-shot HSE06": 1.56}], "agreement": {"margin": 0.03, "all methods": {"on_each_member's_sign": {"agree": 2, "disagree": 0}, "on_each_pair's_order": {"agree": 0, "disagree": 0, "too_close_to_tell": 1}}, "r²SCAN against r²SCAN+rVV10": {"on_each_member's_sign": {"agree": 2, "disagree": 0}, "on_each_pair's_order": {"agree": 0, "disagree": 0, "too_close_to_tell": 1}, "mean_difference": -0.058, "mean_absolute_difference_as_percent_of_the_mean_size": 3.5, "mean_absolute_difference_in_changes_between_members_as_percent_of_their_mean_size": null}, "PBEsol against r²SCAN+rVV10": {"on_each_member's_sign": {"agree": 2, "disagree": 0}, "on_each_pair's_order": {"agree": 0, "disagree": 0, "too_close_to_tell": 1}, "mean_difference": -0.157, "mean_absolute_difference_as_percent_of_the_mean_size": 9.4, "mean_absolute_difference_in_changes_between_members_as_percent_of_their_mean_size": null}, "LDA against r²SCAN+rVV10": {"on_each_member's_sign": {"agree": 2, "disagree": 0}, "on_each_pair's_order": {"agree": 0, "disagree": 0, "too_close_to_tell": 1}, "mean_difference": -0.117, "mean_absolute_difference_as_percent_of_the_mean_size": 7.0, "mean_absolute_difference_in_changes_between_members_as_percent_of_their_mean_size": null}, "one-shot HSE06 against r²SCAN+rVV10": {"on_each_member's_sign": {"agree": 2, "disagree": 0}, "on_each_pair's_order": {"agree": 0, "disagree": 0, "too_close_to_tell": 1}, "mean_difference": -0.108, "mean_absolute_difference_as_percent_of_the_mean_size": 6.5, "mean_absolute_difference_in_changes_between_members_as_percent_of_their_mean_size": null}}}, {"quantity": "the solution energy in the top layer, against the dopants' and the host's own compounds, in eV for each atom of the first-named dopant", "methods_and_checks": ["Single points, in VASP unless another code is named, on r²SCAN+rVV10 structures that the learned potential PET-MAD searched, at 0 K with static nuclei. One-shot HSE06 is HSE06's energy and levels on r²SCAN+rVV10's orbitals, without self-consistency. Each member is in the lowest form that was found to keep its phase and its dopants' depth, and their sites in those needn't be alike. r²SCAN+rVV10's segregation energies, against 4 estimated from annealed surfaces (Y in ZrO2 and Al2O3, Ca in MgO and Mg in Al2O3): 143% off on average (our mark is 50%), and 3 are too large in size; 4 of 4 have the right sign. This missed our marks. Their trends across dopants, and the solution energies, are unchecked. A search with twice the effort, from another seed, found a lower form, by over 0.05 eV a cell, in 3 of 35 of the dopants' depths that keep their phase. The largest gain was 1.05 eV a cell, or 70% of their mean solution energy."], "members": [{"member": "bare", "note": "Its record lists doubts. With the dopants in the second layer, the O vacancy has ended at or partly at the top face, so the values there include its own segregation.", "r²SCAN+rVV10": -0.908, "r²SCAN": -0.892, "PBEsol": -0.899, "LDA": -0.965, "one-shot HSE06": -0.935}, {"member": "2 × (H2O taken up) on each face", "r²SCAN+rVV10": -0.573, "r²SCAN": -0.542, "PBEsol": -0.474, "LDA": -0.578, "one-shot HSE06": -0.513}], "agreement": {"margin": 0.03, "all methods": {"on_each_member's_sign": {"agree": 2, "disagree": 0}, "on_each_pair's_order": {"agree": 1, "disagree": 0}}, "r²SCAN against r²SCAN+rVV10": {"on_each_member's_sign": {"agree": 2, "disagree": 0}, "on_each_pair's_order": {"agree": 1, "disagree": 0}, "mean_difference": 0.0235, "mean_absolute_difference_as_percent_of_the_mean_size": 3.2, "mean_absolute_difference_in_changes_between_members_as_percent_of_their_mean_size": 4.5}, "PBEsol against r²SCAN+rVV10": {"on_each_member's_sign": {"agree": 2, "disagree": 0}, "on_each_pair's_order": {"agree": 1, "disagree": 0}, "mean_difference": 0.054, "mean_absolute_difference_as_percent_of_the_mean_size": 7.3, "mean_absolute_difference_in_changes_between_members_as_percent_of_their_mean_size": 26.9}, "LDA against r²SCAN+rVV10": {"on_each_member's_sign": {"agree": 2, "disagree": 0}, "on_each_pair's_order": {"agree": 1, "disagree": 0}, "mean_difference": -0.031, "mean_absolute_difference_as_percent_of_the_mean_size": 4.2, "mean_absolute_difference_in_changes_between_members_as_percent_of_their_mean_size": 15.5}, "one-shot HSE06 against r²SCAN+rVV10": {"on_each_member's_sign": {"agree": 2, "disagree": 0}, "on_each_pair's_order": {"agree": 1, "disagree": 0}, "mean_difference": 0.0165, "mean_absolute_difference_as_percent_of_the_mean_size": 5.9, "mean_absolute_difference_in_changes_between_members_as_percent_of_their_mean_size": 26.0}}}, {"quantity": "the change in the top's vacuum level over the bottom's, with the dopants in the top layer, in eV", "methods_and_checks": [{"for": ["bare"], "about": "Single points, in VASP unless another code is named, on r²SCAN+rVV10 structures that the learned potential PET-MAD searched, at 0 K with static nuclei. One-shot HSE06 is HSE06's energy and levels on r²SCAN+rVV10's orbitals, without self-consistency. Each member is in the lowest form that was found to keep its phase and its dopants' depth, and their sites in those needn't be alike. It hasn't been checked against measurements. A search with twice the effort, from another seed, found a lower form, by over 0.05 eV a cell, in 3 of 35 of the dopants' depths that keep their phase. The largest gain was 1.05 eV a cell, or 70% of their mean solution energy. A doped film often has several nearly tied forms, and which is lowest can change the vacuum's step by 1 eV, or as much as its whole size."}, {"for": ["2 × (H2O taken up) on each face"], "about": "Single points, in VASP unless another code is named, on r²SCAN+rVV10 structures that the learned potential PET-MAD searched, at 0 K with static nuclei. One-shot HSE06 is HSE06's energy and levels on r²SCAN+rVV10's orbitals, without self-consistency. Each member is in the lowest form that was found to keep its phase and its dopants' depth, and their sites in those needn't be alike. It hasn't been checked against measurements. A search with twice the effort, from another seed, found a lower form, by over 0.05 eV a cell, in 3 of 35 of the dopants' depths that keep their phase. The largest gain was 1.05 eV a cell, or 70% of their mean solution energy. With hydrogen on the faces, the levels depend on which of several nearly tied arrangements is lowest. In 33 of our first 94 watered films with several forms, those within 0.1 eV of each other differed by over 0.5 eV in the vacuum's step, and by up to 1.9 eV, or 30% of an ionisation energy. A doped film often has several nearly tied forms, and which is lowest can change the vacuum's step by 1 eV, or as much as its whole size."}], "members": [{"member": "bare", "note": "Its record lists doubts. With the dopants in the second layer, the O vacancy has ended at or partly at the top face, so the values there include its own segregation.", "r²SCAN+rVV10": -1.29, "r²SCAN": -1.29, "PBEsol": -1.25, "LDA": -1.26}, {"member": "2 × (H2O taken up) on each face", "r²SCAN+rVV10": -0.76, "r²SCAN": -0.77, "PBEsol": -0.75, "LDA": -0.74}], "agreement": {"margin": 0.05, "all methods": {"on_each_member's_sign": {"agree": 2, "disagree": 0}, "on_each_pair's_order": {"agree": 1, "disagree": 0}}, "r²SCAN against r²SCAN+rVV10": {"on_each_member's_sign": {"agree": 2, "disagree": 0}, "on_each_pair's_order": {"agree": 1, "disagree": 0}, "mean_difference": -0.005, "mean_absolute_difference_as_percent_of_the_mean_size": 0.5, "mean_absolute_difference_in_changes_between_members_as_percent_of_their_mean_size": 1.9}, "PBEsol against r²SCAN+rVV10": {"on_each_member's_sign": {"agree": 2, "disagree": 0}, "on_each_pair's_order": {"agree": 1, "disagree": 0}, "mean_difference": 0.025, "mean_absolute_difference_as_percent_of_the_mean_size": 2.4, "mean_absolute_difference_in_changes_between_members_as_percent_of_their_mean_size": 5.7}, "LDA against r²SCAN+rVV10": {"on_each_member's_sign": {"agree": 2, "disagree": 0}, "on_each_pair's_order": {"agree": 1, "disagree": 0}, "mean_difference": 0.025, "mean_absolute_difference_as_percent_of_the_mean_size": 2.4, "mean_absolute_difference_in_changes_between_members_as_percent_of_their_mean_size": 1.9}}}]}